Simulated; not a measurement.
{"series": "The residual resistivity of metals with F on sites of the host, about 3 for each 100 of all the crystal's sites", "what_changes": "the host", "about": "These values are gathered from the members' own records, and the series may have further members that aren't given here. A pair of members is compared in the methods that have both. The methods disagree on it if two put it in opposite orders, each by more than any stated margin, and it's otherwise too close to tell if one is within that margin. Signs are counted likewise. A percentage is null where the mean size is within the margin. Agreement between methods doesn't show that they're right.", "quantities": [{"quantity": "the residual resistivity, in µΩ·cm", "methods_and_checks": ["The Kubo–Greenwood formula on plane-wave DFT in VASP, with our own extrapolation from an added scattering rate η to none, in three random supercells of about 200 sites, with their atoms at rest after relaxations by a learned potential and then PBEsol. The cells' scatter leaves a value unsure by several per cent or more, in all the methods alike, so close members' order is unsure. We didn't calculate whether a crystal would hold so much disorder. We compared about 680 of our results with about 3 defects for each 100 sites, in PBEsol, with the dilute limit by another method and program, which they needn't match exactly. In hosts with ample carriers, about 530 defects with no spin gave a median of 0.99 times that limit, with four fifths between 0.78 and 1.22 times, and all between 0.3 and 2.5. Another 70 weak scatterers, whose limit is under 5 µΩ·cm, gave 0.8 to 2.3 times, and 34 that were run with spin 0.2 to 1.9. In semimetals and other hosts with few carriers, 46 gave 0.1 to 3.3 times. That leaves out the cases that we call unresolved and ten whose guests lay in another place, and no larger amount was compared. The functionals share these errors, so their spread is no bound on them. This method narrowly passed its lab check on crystals. r²SCAN (or PBEsol, for three with moments) was off by a factor of 1.32 on average, where our limit for passing is 1.35, against the measured residual resistivities of 21 crystals with 2 to 26% of vacancies or solutes. It gave 0.6 to 1.3 times the measured value, but 3.5 times for one nitride whose perfect crystal is unstable. It put in the right order all ten pairs that differ only in amount, and whose measured values differ by over 20%. None had interstitials or exchanged atoms, and none was of NiAl, TiN, Ru, Mo, Rh or Ir."], "members": [{"member": "Cu (fcc), with 2.9 for each 100 of all its sites", "note": "In the relaxation up to 3 of a cell's atoms on sites moved by over 0.6 Å, so many of its defects may have changed their form, and the name says only how they began.", "r²SCAN": 11.5, "PBEsol": 11.4, "LDA": 11.4}, {"member": "Al (fcc), with 2.9 for each 100 of all its sites", "note": "In the relaxation up to 6 of a cell's atoms on sites moved by over 0.6 Å, so many of its defects may have changed their form, and the name says only how they began.", "r²SCAN": 9.4, "PBEsol": 8.8, "LDA": 8.6}, {"member": "Ir (fcc), with 2.9 for each 100 of all its sites", "note": "In the relaxation up to 3 of a cell's atoms on sites moved by over 0.6 Å, so many of its defects may have changed their form, and the name says only how they began. A relaxation stopped early, with forces of up to 0.22 eV/Å and pressures of up to 0.1 GPa.", "r²SCAN": 14.5, "PBEsol": 14.4, "LDA": 14.3}, {"member": "Mo (bcc), with 3.0 for each 100 of all its sites", "note": "In the relaxation up to 6 of a cell's atoms on sites moved by over 0.6 Å, so many of its defects may have changed their form, and the name says only how they began.", "r²SCAN": 29.2, "PBEsol": 28.4, "LDA": 27.9}, {"member": "Rh (fcc), with 2.9 for each 100 of all its sites", "note": "In the relaxation up to 3 of a cell's atoms on sites moved by over 0.6 Å, so many of its defects may have changed their form, and the name says only how they began.", "r²SCAN": 10.7, "PBEsol": 10.8, "LDA": 10.8}, {"member": "Ru (hcp), with 3.1 for each 100 of all its sites", "note": "In the relaxation up to 6 of a cell's atoms on sites moved by over 0.6 Å, so many of its defects may have changed their form, and the name says only how they began.", "r²SCAN": 24.9, "PBEsol": 24.8, "LDA": 24.6}, {"member": "W (bcc), with 3.0 for each 100 of all its sites", "note": "Spin–orbit coupling, which these values lack, raised the resistivity of a lone defect of their sort by 18% in our other runs. In the relaxation up to 6 of a cell's atoms on sites moved by over 0.6 Å, so many of its defects may have changed their form, and the name says only how they began.", "r²SCAN": 42.9, "PBEsol": 40.1, "LDA": 38.3}], "agreement": {"margin": 2.0, "all methods": {"on_each_member's_sign": {"agree": 7, "disagree": 0}, "on_each_pair's_order": {"agree": 19, "disagree": 0, "too_close_to_tell": 2}}, "PBEsol against r²SCAN": {"on_each_member's_sign": {"agree": 7, "disagree": 0}, "on_each_pair's_order": {"agree": 19, "disagree": 0, "too_close_to_tell": 2}, "mean_difference": -0.629, "mean_absolute_difference_as_percent_of_the_mean_size": 3.2, "mean_absolute_difference_in_changes_between_members_as_percent_of_their_mean_size": 7.0}, "LDA against r²SCAN": {"on_each_member's_sign": {"agree": 7, "disagree": 0}, "on_each_pair's_order": {"agree": 19, "disagree": 0, "too_close_to_tell": 2}, "mean_difference": -1.03, "mean_absolute_difference_as_percent_of_the_mean_size": 5.2, "mean_absolute_difference_in_changes_between_members_as_percent_of_their_mean_size": 11.3}}}]}